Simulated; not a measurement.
{"fragment": "H", "formula": "H", "covered_by": "I*, 7 in the cell, or 6.0 a nm²", "face": "Al₃Sc(111)", "about": "Part of a network of reactions for the thermal atomic layer deposition of Al3Sc on itself. The slab was cut from the crystal at rev-vdW-DF2's lattice (a = 4.094 Å), and is 7.3 Å thick, with its lowest 50% of atoms held and Al and Sc outermost. In rev-vdW-DF2 it had the lowest surface energy of 9 endings of 5 low-index faces that aren't polar, each in its smallest cell, at chemical potentials midway between those of the film's equilibria with its two neighbouring solids. In rev-vdW-DF2's tests of this slab with Cl, CO and an adatom, a finer k-mesh than the energies' moved an energy of adsorption by up to 0.03 eV (2.3%), a wider cell (where the site was the same) by 0.04 eV (2.8%), and more held layers by 0.11 eV (7.6%), where the percentages are of those energies' mean size.", "method": "Plane-wave PAW DFT in our DFT code. rev-vdW-DF2 made the structures and vibrations, from starts that learned potentials proposed, and r²SCAN+rVV10, optB88-vdW and RPBE are single points on those structures. optB88-vdW is close kin to rev-vdW-DF2, so their agreement shows little. RPBE has no dispersion, so it binds large fragments too weakly, to the slab and to each other. A star marks what is adsorbed. Energies are electronic, with no zero-point energy unless they say so. PET-MAD ran with D3 dispersion. The slab is Al48Sc16, with its lowest 32 atoms held, in a cell of 1.16 nm² by 22.5 Å, with a dipole correction. Its k-mesh is 2×2 shifted for structures and 3×3 shifted for energies, which are extrapolated from a Gaussian smearing of 0.2 eV. Each energy had a search for lower electronic states. rev-vdW-DF2's also tested for a magnet, and the other methods have spin only where it found one. In a bond or a structure the slab's atoms are marked (s) and the layer's (l), and z is from the slab's highest atom under the layer alone. Atoms count as bonded within 1.22 times the sum of their covalent radii plus 0.1 Å, and hollows of different stacking aren't told apart. Wavenumbers are with the slab held still, so by the reduced mass the stretch of a bond to one of its atoms is too low, by up to about half where that atom is much the lighter. The layer is held still too, so the stretch of a heavy atom's bond to one of its light atoms can be several times too low. The layer's copies are spectators, and whatever the equation names is added to them. Every structure has that same count, which stay whole on the slab but are arranged anew, and its energy is taken against the layer alone, as its own search arranged it, which needn't be the lowest way. What is added can squeeze the spectators into the rest of a small cell, which can cost more than on a wide face at this coverage. Only a metal atom that is added, bare or in a complex, may bond to spectators, and not if one of its ligands is their like. Any other bond to one counts as another species, and so as another step. Whether such a layer would form, or last at a process's temperature, isn't tested here.", "the_layer_alone_in_rev-vdW-DF2": {"copies_by_their_bonds": {"I to 2 Al and 1 Sc": 5, "I to 1 Al and 1 Sc": 1, "I to 1 Sc": 1}}, "known_errors": ["Against 9 binding energies of H, O and small molecules on Ru, Rh and Ir, derived from measurements, the mean absolute error was 0.33 eV (29% of the mean size) in rev-vdW-DF2, 0.49 (43%) in r²SCAN+rVV10, 0.33 (29%) in optB88-vdW and 0.29 (25%) in RPBE. In rev-vdW-DF2, all of them were too strong. RPBE's error is mostly that of NH₃ and two alkanes, which it binds too weakly or not at all. In rev-vdW-DF2, 7 differences between them of over 0.2 eV (0.61 on average) were 25% off, and 100% had the right sign. So rev-vdW-DF2 missed our pass mark (0.2 eV and 25%, with differences under 50% off and 85% right in sign). Trends between faces are barely tested. No measured case had a halogen, a precursor or a large ligand, or was on Mo or a compound.", "That check is of clean faces. Among spectators only two values were checked, water's binding among O on Ru and CO's barrier to burning among O on Rh (with 0.44 of a layer, against the measured 0.5), and the mean absolute error was 0.18 eV (20% of the mean size) in rev-vdW-DF2, 0.33 (37%) in r²SCAN+rVV10, 0.18 (21%) in optB88-vdW and 0.27 (30%) in RPBE. These are too few for a pass.", "A lower arrangement may exist. A fragment that is no step's reactant has seldom had such a start.", "Of 161 random states and tops on covered faces, a search twice as long from another seed found one lower by over 0.1 eV for 29 (18%), by 1.12 eV at most, and only a higher one for 25. It found one for 1 of the 2 that had none.", "In 14 random cases with no spin in the narrower cells, VASP's r²SCAN+rVV10 gave the saddles' heights over their two ends within 0.008 eV of this program's on average (1.0% of their mean size), and 0.04 eV at worst."], "search": "The learned potential PET-MAD relaxed 64 starts, and then 32 changes to the lowest. Some were set aside, as a spectator rose out of contact with the slab (4 starts); it bonded to a spectator (3 starts). Another learned potential relaxed the lowest again. DFT relaxed 5 of the proposed structures.", "reaction": "0.5 H2(g) → H*", "its_energy_eV": {"covered": {"rev-vdW-DF2": -0.3, "r²SCAN+rVV10": -0.38, "optB88-vdW": -0.3, "RPBE": -0.13, "range": "0.25 eV, 90% of their mean size (0.08 eV without RPBE)", "signs": "agree"}, "clean": {"rev-vdW-DF2": -0.43, "r²SCAN+rVV10": -0.51, "optB88-vdW": -0.43, "RPBE": -0.3}}, "rise_from_the_clean_face_eV": {"rev-vdW-DF2": 0.13, "r²SCAN+rVV10": 0.13, "optB88-vdW": 0.13, "RPBE": 0.18, "range": "0.05 eV, 35% of their mean size (0.00 eV without RPBE)", "signs": "agree"}, "in_rev-vdW-DF2": {"bonded": "H to 2 Al and 1 Sc", "bonded_on_the_clean_face": "H to 2 Al and 1 Sc", "bonds_to_the_slab_Å": {"H1–Al(s)": [1.86, 1.87], "H1–Sc(s)": [1.99]}, "bader_charge_e": -0.84, "work_function_eV": {"the_layer_alone": 4.71, "with_it": 4.72}, "wavenumbers_cm-1": "724 938 1177", "to_the_nearest_spectators_Å": ["H1–I(l) 3.00", "H1–I(l) 3.21", "H1–I(l) 3.51"], "structure_Å": "H1 0.00 0.00 0.74; Sc(s) 0.02 1.83 -0.03; Al(s) -1.45 -0.70 -0.18; Al(s) 1.52 -0.63 -0.15; I(l) 1.22 -2.27 2.28; I(l) -1.93 1.98 2.37; I(l) 1.86 2.55 2.28"}, "run_times": ["a search for a fragment's layers with the learned potential PET-MAD (76 atoms): 1,589 s on 16 vCPUs (AMD EPYC).", "anneals by molecular dynamics, and relaxations with a learned potential, and not DFT (71 atoms): 142 s on one shared H100.", "relaxations with a learned potential, and not DFT, 2 runs (71 to 72 atoms): 1 s each on one shared H100.", "rev-vdW-DF2 relaxation of a slab in our DFT code, 9 runs (71 to 72 atoms): 50 to 114 s each on 16 vCPUs (AMD EPYC, Intel Xeon).", "rev-vdW-DF2 single point on a slab in our DFT code, with a search for lower electronic states, 3 runs (71 to 72 atoms): 13 to 219 s each on 16 vCPUs (AMD EPYC).", "a search for a fragment's poses with the learned potential PET-MAD (65 atoms): 67 s on 16 vCPUs (AMD EPYC).", "a search for a fragment's poses among spectators with the learned potential PET-MAD (72 atoms): 360 s on 16 vCPUs (Intel Xeon).", "r²SCAN+rVV10 single point on a slab in our DFT code, with a search for lower electronic states, 2 runs (71 to 72 atoms): 101 to 102 s each on 16 vCPUs (AMD EPYC).", "optB88-vdW single point on a slab in our DFT code, with a search for lower electronic states, 2 runs (71 to 72 atoms): 35 to 37 s each on 16 vCPUs (AMD EPYC, Intel Xeon).", "RPBE single point on a slab in our DFT code, with a search for lower electronic states, 2 runs (71 to 72 atoms): 27 to 32 s each on 16 vCPUs (AMD EPYC).", "rev-vdW-DF2 force constants of an adsorbate by finite differences in our DFT code (72 atoms): 49 s on 16 vCPUs (AMD EPYC)."]}